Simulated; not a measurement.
{"series": "A radical breaks one of a surface atom's bonds (the surface: amorphous SiO₂ with 4.1 F per nm²; the site: 2; the bond: to *O (a back bond); the atom's end groups: F₂; the atom's bonds to the solid: 2; the atom that the radical attacks: the reacting one)", "what_changes": "the etchant", "about": "These values are gathered from the members' own records, and the series may have further members that aren't given here. A pair of members is compared in the methods that have both. The methods disagree on it if two put it in opposite orders, each by more than any stated margin, and it's otherwise too close to tell if one is within that margin. Signs are counted likewise. A percentage is null where the mean size is within the margin. Agreement between methods doesn't show that they're right.", "quantities": [{"quantity": "the barrier from the lowest earlier minimum on the surface to the saddle, in eV", "methods_and_checks": ["Plane-wave PAW DFT on slabs in the DFT code, with no zero-point terms. A learned potential proposed the structures, r²SCAN+rVV10 converged them, and any other method is a single point on those. For five abstractions of H from silanes and germane by H or Br atoms in the gas, whose measured activation energies are 0.03 to 0.22 eV, r²SCAN+rVV10 and HSE06-D3(BJ) gave no barrier, and CCSD(T) on r²SCAN+rVV10's paths was 67% too low, so all missed our mark. The highest step of one atom's removal didn't predict the measured activation energies of eight whole etches of Si and SiO₂, and missed our mark. Three of those, all by halogens or their atoms, had a stage for which no path to a stable product was found, and the other five were off by 0.8 eV on average (about 80%). RPBE has no dispersion term, so can put a state that dispersion binds, as it does a large adsorbed molecule, far too high. The methods' agreement is therefore also counted without it. A value “on a cluster” is a hybrid's on the slab, corrected to the named method on a cluster that is cut from it, and so isn't independent of that hybrid's."], "agreement": {"margin": 0.03, "all methods but CCSD(T) on a cluster and RPBE and ωB97M-V on a cluster": {"on_each_pair's_order": {"agree": 1, "disagree": 0}}, "all methods": {"on_each_pair's_order": {"agree": 1, "disagree": 0}}, "HSE06-D3(BJ) against r²SCAN+rVV10": {"on_each_pair's_order": {"agree": 1, "disagree": 0}, "mean_difference": 0.145, "mean_absolute_difference_as_percent_of_the_mean_size": 17.0}, "rev-vdW-DF2 against r²SCAN+rVV10": {"on_each_pair's_order": {"agree": 1, "disagree": 0}, "mean_difference": 0.0, "mean_absolute_difference_as_percent_of_the_mean_size": 14.0}, "RPBE against r²SCAN+rVV10": {"on_each_pair's_order": {"agree": 1, "disagree": 0}, "mean_difference": -0.055, "mean_absolute_difference_as_percent_of_the_mean_size": 19.3}, "ωB97M-V on a cluster against r²SCAN+rVV10": {"on_each_pair's_order": {"agree": 1, "disagree": 0}, "mean_difference": 0.225, "mean_absolute_difference_as_percent_of_the_mean_size": 26.3}}}, {"quantity": "the largest rise on the whole way from the reactants to the products, any desorption included, in eV", "methods_and_checks": ["Plane-wave PAW DFT on slabs in the DFT code, with no zero-point terms. A learned potential proposed the structures, r²SCAN+rVV10 converged them, and any other method is a single point on those. For five abstractions of H from silanes and germane by H or Br atoms in the gas, whose measured activation energies are 0.03 to 0.22 eV, r²SCAN+rVV10 and HSE06-D3(BJ) gave no barrier, and CCSD(T) on r²SCAN+rVV10's paths was 67% too low, so all missed our mark. The highest step of one atom's removal didn't predict the measured activation energies of eight whole etches of Si and SiO₂, and missed our mark. Three of those, all by halogens or their atoms, had a stage for which no path to a stable product was found, and the other five were off by 0.8 eV on average (about 80%). RPBE has no dispersion term, so can put a state that dispersion binds, as it does a large adsorbed molecule, far too high. The methods' agreement is therefore also counted without it. A value “on a cluster” is a hybrid's on the slab, corrected to the named method on a cluster that is cut from it, and so isn't independent of that hybrid's."], "agreement": {"margin": 0.03, "all methods but CCSD(T) on a cluster and RPBE and ωB97M-V on a cluster": {"on_each_pair's_order": {"agree": 1, "disagree": 0}}, "all methods": {"on_each_pair's_order": {"agree": 1, "disagree": 0}}, "HSE06-D3(BJ) against r²SCAN+rVV10": {"on_each_pair's_order": {"agree": 1, "disagree": 0}, "mean_difference": 0.145, "mean_absolute_difference_as_percent_of_the_mean_size": 17.0}, "rev-vdW-DF2 against r²SCAN+rVV10": {"on_each_pair's_order": {"agree": 1, "disagree": 0}, "mean_difference": 0.0, "mean_absolute_difference_as_percent_of_the_mean_size": 14.0}, "RPBE against r²SCAN+rVV10": {"on_each_pair's_order": {"agree": 1, "disagree": 0}, "mean_difference": -0.01, "mean_absolute_difference_as_percent_of_the_mean_size": 14.0}, "ωB97M-V on a cluster against r²SCAN+rVV10": {"on_each_pair's_order": {"agree": 1, "disagree": 0}, "mean_difference": 0.225, "mean_absolute_difference_as_percent_of_the_mean_size": 26.3}}}, {"quantity": "the saddle's energy from the gas, in eV", "methods_and_checks": ["Plane-wave PAW DFT on slabs in the DFT code, with no zero-point terms. A learned potential proposed the structures, r²SCAN+rVV10 converged them, and any other method is a single point on those. For five abstractions of H from silanes and germane by H or Br atoms in the gas, whose measured activation energies are 0.03 to 0.22 eV, r²SCAN+rVV10 and HSE06-D3(BJ) gave no barrier, and CCSD(T) on r²SCAN+rVV10's paths was 67% too low, so all missed our mark. The highest step of one atom's removal didn't predict the measured activation energies of eight whole etches of Si and SiO₂, and missed our mark. Three of those, all by halogens or their atoms, had a stage for which no path to a stable product was found, and the other five were off by 0.8 eV on average (about 80%). RPBE has no dispersion term, so can put a state that dispersion binds, as it does a large adsorbed molecule, far too high. The methods' agreement is therefore also counted without it. A value “on a cluster” is a hybrid's on the slab, corrected to the named method on a cluster that is cut from it, and so isn't independent of that hybrid's."], "agreement": {"margin": 0.03, "all methods but CCSD(T) on a cluster and RPBE and ωB97M-V on a cluster": {"on_each_pair's_order": {"agree": 1, "disagree": 0}}, "all methods": {"on_each_pair's_order": {"agree": 1, "disagree": 0}}, "HSE06-D3(BJ) against r²SCAN+rVV10": {"on_each_pair's_order": {"agree": 1, "disagree": 0}, "mean_difference": 0.305, "mean_absolute_difference_as_percent_of_the_mean_size": 35.1}, "rev-vdW-DF2 against r²SCAN+rVV10": {"on_each_pair's_order": {"agree": 1, "disagree": 0}, "mean_difference": -0.18, "mean_absolute_difference_as_percent_of_the_mean_size": 20.7}, "RPBE against r²SCAN+rVV10": {"on_each_pair's_order": {"agree": 1, "disagree": 0}, "mean_difference": 0.125, "mean_absolute_difference_as_percent_of_the_mean_size": 14.4}, "ωB97M-V on a cluster against r²SCAN+rVV10": {"on_each_pair's_order": {"agree": 1, "disagree": 0}, "mean_difference": 0.415, "mean_absolute_difference_as_percent_of_the_mean_size": 47.7}}}, {"quantity": "the adsorption energy, in eV"}, {"quantity": "the reaction energy, in eV", "methods_and_checks": ["Plane-wave PAW DFT on slabs in the DFT code, with no zero-point terms. A learned potential proposed the structures, r²SCAN+rVV10 converged them, and any other method is a single point on those. For five abstractions of H from silanes and germane by H or Br atoms in the gas, whose measured activation energies are 0.03 to 0.22 eV, r²SCAN+rVV10 and HSE06-D3(BJ) gave no barrier, and CCSD(T) on r²SCAN+rVV10's paths was 67% too low, so all missed our mark. The highest step of one atom's removal didn't predict the measured activation energies of eight whole etches of Si and SiO₂, and missed our mark. Three of those, all by halogens or their atoms, had a stage for which no path to a stable product was found, and the other five were off by 0.8 eV on average (about 80%). RPBE has no dispersion term, so can put a state that dispersion binds, as it does a large adsorbed molecule, far too high. The methods' agreement is therefore also counted without it. A value “on a cluster” is a hybrid's on the slab, corrected to the named method on a cluster that is cut from it, and so isn't independent of that hybrid's."], "agreement": {"margin": 0.03, "all methods but CCSD(T) on a cluster and RPBE and ωB97M-V on a cluster": {"on_each_pair's_order": {"agree": 1, "disagree": 0}}, "all methods": {"on_each_pair's_order": {"agree": 1, "disagree": 0}}, "HSE06-D3(BJ) against r²SCAN+rVV10": {"on_each_pair's_order": {"agree": 1, "disagree": 0}, "mean_difference": 0.085, "mean_absolute_difference_as_percent_of_the_mean_size": 9.2}, "rev-vdW-DF2 against r²SCAN+rVV10": {"on_each_pair's_order": {"agree": 1, "disagree": 0}, "mean_difference": -0.14, "mean_absolute_difference_as_percent_of_the_mean_size": 15.1}, "CCSD(T) on a cluster against r²SCAN+rVV10": {"on_each_pair's_order": {"agree": 1, "disagree": 0}, "mean_difference": 0.28, "mean_absolute_difference_as_percent_of_the_mean_size": 30.3}, "RPBE against r²SCAN+rVV10": {"on_each_pair's_order": {"agree": 1, "disagree": 0}, "mean_difference": -0.2, "mean_absolute_difference_as_percent_of_the_mean_size": 21.6}, "ωB97M-V on a cluster against r²SCAN+rVV10": {"on_each_pair's_order": {"agree": 1, "disagree": 0}, "mean_difference": 0.125, "mean_absolute_difference_as_percent_of_the_mean_size": 13.5}}}]}